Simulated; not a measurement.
{"material": "amorphous Al₄₄Si₂₆B₁₈Mg₁₂ oxynitride with 8% N", "family": "silicate glasses and oxynitrides", "design": {"base": "Al", "second": "Mg", "second_percent": 12, "third": "Si", "third_percent": 26, "fourth": "B", "fourth_percent": 18, "nitrogen": 8}, "nominal_atomic_percent": {"Al": 17.53, "B": 7.17, "Mg": 4.78, "N": 4.81, "O": 55.34, "Si": 10.36}, "method": "One cell of this glass, which learned potentials quenched from the melt and DFT then relaxed. One cell's values scatter about the glass's. Springs kept the hot anions from pairing. So fast a quench leaves more disorder than a real glass has, and the composition may really crystallise or unmix. VASP then calculated the cells in r²SCAN+rVV10 at one k-point, without spin. A cell counts as relaxed if no force is over 0.15 eV/Å. A learned potential proposes how the ions follow a strain or a field, and directions in which it slides are pinned. That can leave one cell's modulus a fifth too high. The moduli are Voigt's averages, an upper bound. Neighbours are counted within 1.32 times the cation's usual distance to its three nearest anions, and their means are over the cations. The mean bond length averages each kind of bond's median. The formation energy is from the elements' crystals and molecules, whose runs had their own cutoff and k-meshes, with no correction. The electrons' responses are plain r²SCAN's. The spectrum is of independent electrons on a finer mesh, with the empty bands raised by HSE06's shift. Tauc's line is fitted where α is 30,000 to 200,000 per cm, and no gap is given where it ends well below the cells' lowest transitions. The index is at 633 nm, from ε∞ in a finite field, with that spectrum's dispersion.", "check_against_measurements": {"summary": "Against measurements on dense films and bulk glasses of oxides and oxynitrides, this method's mean error, and its root-mean-square error in a change, were: density 1% low and 5% (45 cases); Young's modulus 18% low and 21% (29 cases); index 1% high and 3% (34 cases); dielectric constant κ 3% low and 37% (76 cases); Tauc gap 13% low and 23% (31 cases, and 1 with no value). Over amorphous materials of all sorts, they were 1% high and 2% for 50 bond lengths, and 1% high and 13% for 53 coordination numbers. No formation energy or thermal conductivity was compared.", "properties": {"density": {"bar": "met", "least_change_taken_as_resolved": "12%"}, "Young's modulus": {"bar": "missed, with an error in a change of 21% (23% among films), against a bar of 11% and 64% for predicting no change", "least_change_taken_as_resolved": "26%"}, "refractive index": {"bar": "missed, with an error in a change of 4.1% among films, against a bar of 3.5% and 19% for predicting no change", "least_change_taken_as_resolved": "7%"}, "dielectric constant κ": {"bar": "missed, with an error in a change of 37% (45% among films), against a bar of 15% and 90% for predicting no change", "least_change_taken_as_resolved": "45%"}, "Tauc gap": {"bar": "missed, with an error in a change of 23%, against a bar of 9% and 39% for predicting no change", "least_change_taken_as_resolved": "26%"}, "mean bond length": {"bar": "missed, with an error in a change of 2.7% among films, against a bar of 2% and 22% for predicting no change", "least_change_taken_as_resolved": "4%"}, "mean coordination number": {"bar": "missed, with an error in a change of 13% (15% among films), against a bar of 10% and 69% for predicting no change", "least_change_taken_as_resolved": "17%"}}}, "atoms_in_the_cell": {"Al": 18, "B": 7, "Mg": 5, "N": 5, "O": 55, "Si": 10}, "density_g_per_cm3": 2.492, "youngs_modulus_gpa": 82.425, "mean_coordination": 3.95, "mean_bond_length_angstrom": 1.74, "formation_energy_ev_per_atom": -2.783, "bulk_modulus_gpa": 48.562, "shear_modulus_gpa": 33.861, "failures": [], "structure_from_the_learned_potential": {"cubic_cell_side_angstrom": 10.861, "positions_angstrom": {"Al": [[2.748, 5.073, 9.988], [1.127, 9.429, 1.711], [8.546, 8.005, 10.594], [7.344, 4.285, 1.951], [1.443, 6.041, 1.804], [4.5, 1.493, 4.488], [2.024, 7.998, 10.089], [7.654, 2.997, 9.887], [2.256, 6.734, 7.33], [5.711, 2.048, 6.683], [2.055, 3.855, 7.013], [8.853, 7.332, 2.564], [3.97, 0.162, 7.283], [9.324, 10.837, 1.887], [8.178, 9.242, 8.211], [4.672, 8.216, 3.17], [4.073, 9.996, 0.657], [0.219, 5.581, 5.12]], "B": [[7.451, 4.154, 7.506], [8.861, 2.421, 1.656], [10.305, 9.163, 4.051], [5.467, 4.675, 0.059], [8.58, 4.825, 3.819], [2.724, 0.873, 2.406], [4.047, 4.169, 4.658]], "Mg": [[10.086, 3.116, 7.064], [7.962, 1.984, 4.481], [7.643, 8.511, 4.896], [4.71, 5.207, 7.411], [5.22, 7.411, 10.136]], "N": [[5.652, 4.535, 1.504], [8.392, 3.268, 0.785], [2.653, 5.114, 8.187], [6.198, 3.701, 7.091], [5.152, 9.545, 2.052]], "O": [[1.834, 6.39, 0.042], [5.602, 8.152, 4.744], [2.478, 10.632, 1.51], [10.314, 0.428, 0.567], [4.003, 1.546, 6.187], [4.546, 5.345, 4.1], [7.295, 1.325, 9.822], [7.772, 3.715, 3.637], [0.5, 0.204, 6.458], [9.551, 7.5, 1.018], [9.576, 7.899, 4.049], [4.529, 6.888, 2.096], [6.7, 9.683, 9.035], [1.157, 2.423, 7.658], [0.775, 9.02, 4.494], [6.335, 4.123, 10.054], [9.083, 1.597, 2.639], [4.211, 9.578, 6.442], [3.224, 8.094, 4.365], [9.433, 10.146, 4.748], [3.908, 6.958, 6.632], [2.156, 2.09, 2.116], [0.641, 4.385, 1.652], [4.452, 5.505, 10.447], [1.302, 6.893, 5.782], [8.35, 7.369, 8.989], [10.473, 9.751, 2.626], [8.861, 10.474, 7.242], [2.455, 3.516, 10.738], [7.626, 8.095, 6.818], [9.344, 1.754, 5.804], [7.359, 8.227, 2.889], [8.347, 5.641, 2.69], [0.996, 6.148, 3.61], [9.43, 5.085, 4.78], [7.78, 10.3, 1.444], [5.879, 6.641, 8.392], [1.718, 7.906, 8.434], [4.933, 0.219, 10.484], [3.379, 4.197, 5.842], [3.476, 0.57, 3.458], [0.852, 9.233, 10.792], [9.292, 9.439, 9.768], [6.223, 1.374, 5.053], [0.142, 0.426, 8.995], [3.624, 8.583, 10.555], [7.921, 5.442, 7.176], [2.579, 0.206, 8.238], [1.711, 7.894, 2.336], [4.294, 3.087, 3.903], [5.492, 0.82, 7.989], [8.431, 3.441, 8.3], [6.864, 8.077, 0.355], [0.535, 4.335, 6.245], [2.949, 4.818, 2.09]], "Si": [[1.178, 0.804, 7.82], [4.491, 5.336, 2.454], [1.99, 3.539, 1.403], [1.6, 7.655, 4.189], [10.585, 10.333, 10.178], [9.779, 0.202, 6.089], [6.708, 9.117, 1.658], [7.357, 6.805, 7.815], [4.296, 8.194, 5.717], [6.147, 0.287, 9.438]]}}, "structure_relaxed_by_dft": {"cubic_cell_side_angstrom": 10.843, "positions_angstrom": {"Al": [[2.742, 5.059, 9.969], [1.116, 9.419, 1.71], [8.544, 7.981, 10.58], [7.336, 4.287, 1.935], [1.422, 6.036, 1.794], [4.488, 1.459, 4.503], [2.018, 7.99, 10.069], [7.667, 3.004, 9.867], [2.244, 6.72, 7.316], [5.711, 2.027, 6.685], [2.057, 3.847, 6.99], [8.854, 7.322, 2.568], [3.968, 0.152, 7.291], [9.294, 10.82, 1.887], [8.169, 9.235, 8.207], [4.666, 8.202, 3.161], [4.06, 9.986, 0.658], [0.211, 5.58, 5.108]], "B": [[7.437, 4.147, 7.481], [8.868, 2.424, 1.646], [10.29, 9.149, 4.054], [5.466, 4.671, 0.043], [8.547, 4.818, 3.819], [2.697, 0.874, 2.422], [4.066, 4.145, 4.651]], "Mg": [[10.07, 3.128, 7.048], [7.938, 1.971, 4.466], [7.646, 8.508, 4.894], [4.703, 5.195, 7.407], [5.218, 7.404, 10.114]], "N": [[5.635, 4.524, 1.487], [8.406, 3.283, 0.777], [2.64, 5.107, 8.17], [6.19, 3.688, 7.07], [5.145, 9.536, 2.051]], "O": [[1.828, 6.383, 0.036], [5.605, 8.129, 4.732], [2.467, 10.619, 1.509], [10.299, 0.435, 0.578], [3.988, 1.539, 6.198], [4.552, 5.329, 4.084], [7.3, 1.333, 9.811], [7.748, 3.7, 3.626], [0.492, 0.183, 6.452], [9.556, 7.471, 1.018], [9.575, 7.871, 4.067], [4.506, 6.882, 2.084], [6.692, 9.664, 9.044], [1.171, 2.41, 7.629], [0.785, 9.022, 4.484], [6.353, 4.136, 10.022], [9.061, 1.591, 2.634], [4.219, 9.563, 6.431], [3.225, 8.089, 4.353], [9.4, 10.13, 4.748], [3.893, 6.937, 6.612], [2.131, 2.092, 2.133], [0.621, 4.383, 1.636], [4.442, 5.499, 10.41], [1.293, 6.892, 5.77], [8.342, 7.351, 8.976], [10.437, 9.722, 2.621], [8.828, 10.485, 7.246], [2.455, 3.502, 10.721], [7.621, 8.099, 6.81], [9.329, 1.765, 5.789], [7.38, 8.254, 2.891], [8.299, 5.651, 2.699], [0.999, 6.131, 3.601], [9.414, 5.071, 4.768], [7.758, 10.298, 1.399], [5.867, 6.635, 8.367], [1.705, 7.898, 8.413], [4.93, 0.235, 10.487], [3.377, 4.179, 5.825], [3.425, 0.561, 3.491], [0.853, 9.224, 10.774], [9.281, 9.421, 9.754], [6.215, 1.332, 5.06], [0.136, 0.44, 8.985], [3.616, 8.577, 10.53], [7.907, 5.438, 7.146], [2.57, 0.175, 8.239], [1.702, 7.883, 2.33], [4.338, 3.058, 3.906], [5.484, 0.81, 7.993], [8.435, 3.44, 8.274], [6.859, 8.041, 0.365], [0.539, 4.334, 6.23], [2.931, 4.81, 2.084]], "Si": [[1.179, 0.794, 7.808], [4.477, 5.325, 2.438], [1.972, 3.531, 1.4], [1.6, 7.646, 4.179], [10.569, 10.324, 10.167], [9.75, 0.211, 6.086], [6.699, 9.108, 1.65], [7.35, 6.798, 7.793], [4.296, 8.176, 5.706], [6.147, 0.292, 9.441]]}}, "run_times": ["melt and quench on the learned potential PET-MAD-S 1.6 (with VASP's single points, to correct its pressure), 6 runs (98 to 103 atoms): 7,076 to 9,046 s each on 4 vCPUs (AMD EPYC).", "r²SCAN+rVV10 relaxation in VASP, 6 runs (98 to 103 atoms): 177 to 551 s each on 16 vCPUs (AMD EPYC, Intel Xeon).", "r²SCAN response to a field in VASP, 4 runs (100 to 103 atoms): 609 to 1,203 s each on 16 vCPUs (AMD EPYC).", "r²SCAN+rVV10 force constants in VASP, 4 runs (100 to 103 atoms): 309 to 606 s each on 16 vCPUs (AMD EPYC, Intel Xeon).", "r²SCAN+rVV10 elastic constants in VASP, 6 runs (98 to 103 atoms): 553 to 828 s each on 16 vCPUs (AMD EPYC, Intel Xeon).", "HSE06 levels in VASP, 4 runs (100 to 103 atoms): 75 to 132 s each on 16 vCPUs (AMD EPYC, Intel Xeon).", "r²SCAN optical spectrum in VASP, 4 runs (100 to 103 atoms): 277 to 715 s each on 16 vCPUs (AMD EPYC, Intel Xeon)."]}